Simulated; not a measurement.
{"formula": "Ba5ZnIn2", "space_group": "Pbam", "property": "electric field gradients and quadrupole couplings", "method": {"name": "r²SCAN", "program": "dft", "known_error": "In our tests on 74 crystals, 83 quadrupole couplings of various elements lay typically 10% from the measured ones, and within 25% four times in five, though small ones can be far off."}, "notes": ["The gradients are for atoms at rest. Vzz is the tensor's principal value of largest size. A coupling is the size of eQVzz/h, for the isotope's tabulated quadrupole moment Q (Stone, IAEA, INDC(NDS)-0833, 2021). A site's number counts its element's sites in the structure's order.", "Spin–orbit coupling is left out, which can move the gradients at and beside In. In our tests it moved some heavy elements' by next to nothing, and Bi's in Bi₂Se₃ by over half."], "caution": "Some of these results are doubtful; see the notes after them.", "values": {"sites": {"Ba1": {"Vzz_1e21_V_per_m2": -10.6, "asymmetry": 0.42, "isotope": "137Ba", "quadrupole_coupling_size_MHz": 60.5, "highest_NQR_line_MHz": 31.1}, "Ba2": {"Vzz_1e21_V_per_m2": 8.25, "asymmetry": 0.47, "isotope": "137Ba", "quadrupole_coupling_size_MHz": 47.1, "highest_NQR_line_MHz": 24.4}, "Ba3": {"Vzz_1e21_V_per_m2": -4.97, "asymmetry": 0.92, "isotope": "137Ba", "quadrupole_coupling_size_MHz": 28.4, "highest_NQR_line_MHz": 16.1}, "Zn": {"Vzz_1e21_V_per_m2": 5.68, "asymmetry": 0.89, "isotope": "67Zn", "quadrupole_coupling_size_MHz": 16.8, "highest_NQR_line_MHz": 4.52}, "In": {"Vzz_1e21_V_per_m2": -7.42, "asymmetry": 0.89, "Vzz_axis": "along c", "isotope": "115In", "quadrupole_coupling_size_MHz": 138, "highest_NQR_line_MHz": 21.5}}}, "structure": {"cell": {"a": 7.683, "b": 14.378, "c": 6.039}, "sites": [["Ba", "2a", 0, 0, 0], ["Ba", "4g", 0.1485, 0.2869, 0], ["Ba", "4h", 0.1584, 0.6084, 0.5], ["Zn", "2c", 0, 0.5, 0], ["In", "4h", 0.1297, 0.8733, 0.5]], "relaxed_in": "r²SCAN", "starting_structure": "a calculated one from the Alexandria database"}, "ground_state": {"method": "r²SCAN", "program": "dft", "energy_above_hull_meV_per_atom": 56, "magnetic_order": "none"}, "notes_on_the_results": {"notes": ["By Löwdin's projections, In's p orbital along the axis of Vzz holds 0.84 electrons, and the two across it 0.72 each on average. These counts move charge from anions to cations, so they compare only between sites with like neighbours, and to about 0.03 electron. In our tests an imbalance of under 0.2 electron followed the gradient poorly.", "At Ba1, Ba2, Ba3 and Zn, a coarser mesh of k-points may change the gradient by up to a quarter, or by 0.04 × 10²¹ V/m² where it is small.", "Where the asymmetry is near 1, Vzz's sign and axis say little."]}, "run_times": {"this_property": ["r²SCAN single point with electric field gradients, 2 runs (16 atoms): 15 s (144 k-points) and 34 s (288 k-points) on 16 vCPUs (AMD EPYC).", "r²SCAN single point (16 atoms, 144 k-points): 27 s on 16 vCPUs (AMD EPYC).", "Together these used 20 vCPU-minutes."]}}